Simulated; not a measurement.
{"formula": "Y2Zn17", "space_group": "R-3m", "property": "phonon spectrum", "method": {"name": "harmonic phonons by finite displacements in r²SCAN", "program": "The DFT code for the forces and phonopy 4.13 for the interpolation, with our own scripts for the force constants and sums", "known_error": "In our tests on crystals that r²SCAN makes metals without moments, the entropy at 298 K was typically 2% from the measured one and at worst 13% too low (13 crystals), the highest optical frequency at Γ, without any longitudinal shift, typically 4% and at worst 14% (14), and the zone's boundary wasn't tested."}, "notes": ["The force constants are from frozen waves at 4 distinct wavevectors, on a superlattice that is at least 13 Å across.", "The electrons are smeared by 0.15 eV, which weakens any anomaly that comes from the Fermi surface.", "The sums over the modes are given whether or not the crystal survives to each temperature, and leave out anharmonicity, thermal expansion and the electrons' part.", "The k-points can move a metal's low modes far: in our tests a denser mesh raised one by half in one metal, and made a large imaginary one real in another.", "An instability that the Fermi surface causes between the calculated wavevectors could be missed, as could a weak one to a uniform strain.", "The Debye temperature is that of a Debye spectrum with the same mean frequency, and can lie far from the usual one, which rests on the sound waves.", "The dispersion's lines are in the reciprocal axes of the conventional cell, and run from Γ up to the wave that doubles the primitive cell. A point with * is interpolated, which is least sure for the lowest branches, and can make a real mode imaginary.", "Wavevectors q are in the reciprocal axes of the conventional cell."], "structure": {"cell": {"a": 8.854, "c": 12.968}, "sites": [["Y", "6c", 0, 0, 0.3355], ["Zn", "6c", 0, 0, 0.0992], ["Zn", "9d", 0.5, 0, 0.5], ["Zn", "18f", 0.2955, 0, 0], ["Zn", "18h", 0.1626, 0.8374, 0.4866]], "relaxed_in": "r²SCAN", "starting_structure": "a measured one from the Crystallography Open Database"}, "values": {"has_imaginary_modes": false, "highest_frequency_cm-1": 273, "optical_frequencies_at_gamma_cm-1": [68, 68, 80, 85, 86, 86, 93, 93, 103, 104, 105, 105, 107, 107, 111, 113, 113, 117, 123, 123, 124, 124, 124, 131, 134, 134, 140, 142, 142, 147, 148, 150, 150, 156, 156, 158, 161, 168, 173, 173, 182, 190, 190, 194, 194, 195, 200, 200, 228, 228, 235, 235, 248, 258], "frequencies_at_zone_boundary_cm-1": {"q = (1/2, 0, 1/2)": [56, 63, 64, 66, 75, 79, 80, 83, 87, 89, 94, 98, 98, 102, 103, 106, 112, 113, 114, 115, 118, 121, 122, 123, 123, 125, 128, 131, 132, 133, 136, 139, 144, 144, 145, 146, 148, 158, 164, 166, 168, 174, 178, 179, 182, 182, 191, 193, 194, 202, 210, 215, 232, 242, 246, 248, 250], "q = (0, 1/2, 1)": [65, 71, 72, 72, 74, 81, 83, 85, 86, 87, 87, 94, 95, 101, 102, 106, 108, 111, 113, 113, 119, 122, 123, 123, 124, 126, 133, 133, 138, 139, 141, 141, 144, 146, 147, 148, 157, 158, 159, 167, 167, 176, 177, 180, 182, 184, 188, 190, 194, 196, 196, 225, 231, 233, 236, 256, 257], "q = (0, 0, 3/2)": [66, 66, 70, 70, 75, 81, 81, 87, 90, 93, 93, 93, 93, 99, 99, 103, 104, 104, 108, 112, 112, 113, 124, 128, 128, 129, 134, 134, 136, 138, 140, 140, 145, 149, 155, 155, 156, 168, 169, 169, 174, 174, 179, 181, 181, 182, 187, 187, 187, 200, 206, 206, 221, 221, 244, 244, 273]}, "dispersion_cm-1": {"(ζ, 0, 0)": {"ζ = 0": [0, 0, 0, 68, 68, 80, 85, 86, 86, 93, 93, 103, 104, 105, 105, 107, 107, 111, 113, 113, 117, 123, 123, 124, 124, 124, 131, 134, 134, 141, 142, 142, 147, 149, 150, 150, 155, 155, 157, 161, 168, 173, 173, 182, 190, 190, 194, 194, 195, 200, 200, 228, 228, 235, 235, 248, 258], "ζ = 3/4*": [60, 66, 67, 71, 75, 79, 80, 83, 86, 90, 94, 96, 98, 99, 102, 106, 107, 111, 112, 115, 117, 119, 123, 124, 125, 128, 129, 131, 134, 138, 139, 141, 145, 146, 148, 150, 155, 158, 162, 164, 168, 175, 179, 180, 182, 184, 188, 190, 192, 201, 206, 220, 230, 233, 233, 246, 266], "ζ = 3/2": [65, 71, 72, 72, 74, 81, 83, 85, 86, 87, 87, 94, 95, 101, 102, 106, 108, 111, 113, 113, 119, 122, 123, 123, 124, 126, 133, 133, 138, 139, 141, 141, 144, 146, 147, 148, 157, 158, 159, 167, 167, 176, 177, 180, 182, 184, 188, 190, 194, 196, 196, 225, 231, 233, 236, 256, 257]}, "(ζ, ζ, 0)": {"ζ = 0": [0, 0, 0, 68, 68, 80, 85, 86, 86, 93, 93, 103, 104, 105, 105, 107, 107, 111, 113, 113, 117, 123, 123, 124, 124, 124, 131, 134, 134, 141, 142, 142, 147, 149, 150, 150, 155, 155, 157, 161, 168, 173, 173, 182, 190, 190, 194, 194, 195, 200, 200, 228, 228, 235, 235, 248, 258], "ζ = 1/3*": [59, 61, 69, 73, 77, 80, 81, 83, 88, 93, 94, 95, 98, 99, 102, 104, 109, 110, 114, 117, 118, 119, 122, 122, 123, 125, 131, 131, 133, 137, 138, 139, 143, 146, 146, 150, 152, 160, 164, 166, 170, 175, 176, 181, 182, 183, 188, 191, 194, 196, 197, 225, 226, 241, 242, 253, 254], "ζ = 1/2": [65, 71, 72, 72, 74, 81, 83, 85, 86, 87, 87, 94, 95, 101, 102, 106, 108, 111, 113, 113, 119, 122, 123, 123, 124, 126, 133, 133, 138, 139, 141, 141, 144, 146, 147, 148, 157, 158, 159, 167, 167, 176, 177, 180, 182, 184, 188, 190, 194, 196, 196, 225, 231, 233, 236, 256, 257]}, "(0, 0, ζ)": {"ζ = 0": [0, 0, 0, 68, 68, 80, 85, 86, 86, 93, 93, 103, 104, 105, 105, 107, 107, 111, 113, 113, 117, 123, 123, 124, 124, 124, 131, 134, 134, 141, 142, 142, 147, 149, 150, 150, 155, 155, 157, 161, 168, 173, 173, 182, 190, 190, 194, 194, 195, 200, 200, 228, 228, 235, 235, 248, 258], "ζ = 3/4*": [48, 48, 65, 65, 79, 85, 85, 86, 91, 91, 92, 94, 94, 100, 101, 103, 103, 110, 111, 111, 121, 121, 126, 127, 128, 128, 131, 132, 132, 132, 135, 144, 147, 147, 148, 148, 156, 156, 158, 163, 171, 171, 175, 181, 182, 182, 189, 193, 193, 216, 216, 224, 224, 232, 235, 235, 266], "ζ = 3/2": [66, 66, 70, 70, 75, 81, 81, 87, 90, 93, 93, 93, 93, 99, 99, 103, 104, 104, 108, 112, 112, 113, 124, 128, 128, 129, 134, 134, 136, 138, 140, 140, 145, 149, 155, 155, 156, 168, 169, 169, 174, 174, 179, 181, 181, 182, 187, 187, 187, 200, 206, 206, 221, 221, 244, 244, 273]}}, "density_of_states": {"bin_width_cm-1": 20, "percent_of_modes": [0, 0, 2, 8, 14, 14, 17, 12, 9, 12, 3, 4, 4, 1]}, "mean_frequency_cm-1": 141, "mean_frequency_by_element_cm-1": {"Y": 134, "Zn": 142}, "debye_temperature_of_the_mean_frequency_K": 270, "widest_gap_cm-1": 0, "zero_point_energy_meV_per_atom": 26.2, "vibrational_free_energy_meV_per_atom": {"50 K": 26, "100 K": 21, "200 K": 0, "298 K": -33, "600 K": -178, "1000 K": -430}, "vibrational_entropy_J_per_K_mol_atoms": {"50 K": 3.9, "100 K": 13.2, "200 K": 27.5, "298 K": 36.8, "600 K": 53.8, "1000 K": 66.5}, "isochoric_heat_capacity_J_per_K_mol_atoms": {"50 K": 8.7, "100 K": 17.8, "200 K": 22.7, "298 K": 23.9, "600 K": 24.7, "1000 K": 24.8}, "isochoric_specific_heat_at_298_K_J_per_g_K": 0.352, "mean_on_site_force_constant_N_per_m": {"Y": 98, "Zn": 88}, "rms_displacement_along_one_axis_at_298_K_Å": {"Y": 0.079, "Zn": 0.095}, "rms_displacement_along_one_axis_at_0_K_Å": {"Y": 0.039, "Zn": 0.046}, "rms_displacement_by_axis_at_298_K_Å": {"Y": {"c": 0.079, "perpendicular to c": 0.078}, "Zn": {"c": 0.09, "perpendicular to c": 0.097}}}, "ground_state": {"method": "r²SCAN", "program": "dft", "energy_above_hull_meV_per_atom": 0, "magnetic_order": "none"}, "notes_on_the_results": {"notes": ["The zone's boundary is listed only where a wave doubles the cell. The softest mode there has 91% of its kinetic energy on Zn, and moves the atoms mostly perpendicular to c. Zn moves furthest.", "The spectrum has no gap wider than 6 cm⁻¹."]}, "run_times": {"this_property": ["r²SCAN single point, 57 runs: from 21 s (19 atoms, 400 k-points) to 11 min (38 atoms, 200 k-points) on 16 vCPUs, summing to 3.9 h.", "phonopy, phonon spectrum and thermal properties from given force constants (19 atoms): 2 s on 4 vCPUs (AMD EPYC).", "phonopy, phonon density of states from given force constants (19 atoms): 2 s on 4 vCPUs (AMD EPYC).", "phonopy, phonon dispersion from given force constants (19 atoms): 1 s on 4 vCPUs (AMD EPYC).", "Together these used 63 vCPU-hours."]}}